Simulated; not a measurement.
{"formula": "Y3IrAg", "space_group": "Fmmm", "property": "Mössbauer parameters", "of": {"nucleus": "193Ir"}, "method": {"name": "r²SCAN", "program": "dft", "known_error": "These runs use's own PAW data, which differ from the ground state's."}, "notes": ["Spin–orbit coupling is left out, which can move the gradients at and beside Ir. In our tests it moved some heavy elements' by next to nothing, and Bi's in Bi₂Se₃ by over half."], "values": {"sites": {"Ir": {"isomer_shift_mm_per_s": 2.04, "quadrupole_splitting_mm_per_s": 1.09, "Vzz_1e21_V_per_m2": 6.44, "asymmetry": 0.79, "Vzz_axis": "along c"}}}, "structure": {"cell": {"a": 6.367, "b": 9.654, "c": 15.931}, "sites": [["Y", "8i", 0, 0, 0.1979], ["Y", "16m", 0, 0.1876, 0.3946], ["Ir", "8f", 0.25, 0.25, 0.25], ["Ag", "8g", 0.2079, 0, 0]], "relaxed_in": "r²SCAN", "starting_structure": "a calculated one from the Alexandria database"}, "ground_state": {"method": "r²SCAN", "program": "dft", "energy_above_hull_meV_per_atom": 59, "magnetic_order": "none"}, "notes_on_the_results": {"notes": ["The parameters are for atoms at rest. Velocities are for the γ ray of 73 keV. The splitting has the sign of eQVzz, for the ground level's tabulated quadrupole moment Q of +751 mb (Stone, IAEA, INDC(NDS)-0833, 2021).", "By Löwdin's projections in the DFT code, Ir's d orbitals hold 8.08 electrons, and dxy + dx²−y² − (dxz + dyz)/2 − dz² is −0.01, with z along the axis of Vzz. These counts move charge from anions to cations, so they compare only between sites with like neighbours, and to about 0.03 electron. A positive imbalance makes Vzz more positive, but uneven p orbitals, which aren't counted, often outweigh it.", "The isomer shift is against Ir metal, from the density at the nucleus by a straight line that is fitted to the measured shifts of 7 sites. So few sites make the known error itself unsure, and five of them are complex ions, which we calculated in salts of our own choice.", "The remaining notes are on the crystal's structure and ground state.", "The crystal's relaxation began in space group C2/m with 10 atoms in the primitive cell, and ended within 0.03 Å of the higher symmetry of space group Fmmm."]}, "run_times": {"this_property": ["r²SCAN single point with electric field gradients (10 atoms, 1,620 k-points): 58 s on 16 vCPUs (Intel Xeon).", "r²SCAN single point with electric field gradients on a coarser k-mesh as a check (10 atoms, 768 k-points): 3.9 min on 4 vCPUs (Intel Xeon).", "r²SCAN single point (10 atoms, 400 k-points): 15 s on 16 vCPUs (AMD EPYC).", "Together these used 35 vCPU-minutes."]}}